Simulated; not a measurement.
{"formula": "P", "space_group": "P-1", "property": "point defect", "of": {"defect": "interstitial Cu"}, "method": {"name": "r²SCAN+rVV10 supercell at one k-point, searched from several starting structures in PBEsol, corrected for its size, and set against HSE06's band edges", "program": "VASP 6.6.1, with our DFT code for the band edges and the permittivity, and pydefect 0.10.1 for the correction", "known_error": "Twenty-nine levels of Ti to Cu, nearly all in tetrahedral semiconductors, were 0.2 eV from measured ones on average, but both in gaps of over 3.5 eV were 0.8 too high; formation energies were 0.5 eV off for Schottky and Frenkel pairs, nearly all in halides, and a like calculation of neutral oxygen vacancies was 0.8 eV off."}, "notes": ["Charges from +3 to −1 were calculated, in a supercell of 84 atoms whose images lie 12.4 Å apart. There, at one mean-value k-point, away from Γ, VASP relaxed 13 defect structures with PBEsol, and then, with r²SCAN+rVV10, the best at each charge that the defect held. A relaxation stops, often at its first step in the second functional, once it is predicted to gain under 4 meV more in the first or 8 meV in the second, and that gain is counted. One that runs out of steps may have up to 50 meV left. The size correction (after Kumagai and Oba) uses a static permittivity of 6.2 to 10.4 by axis.", "Each charge's spin was chosen at a k-point that splits degenerate levels, and in PBEsol unless another came close there, so a higher one may be the true one. Only its likeliest places were calculated, so a lower one may have been missed. Only the nearest neighbours are listed, so longer bonds may be left out.", "The remaining notes are on the crystal's structure and ground state.", "The gap in r²SCAN+rVV10 is typically 20 to 30% too narrow, by our tests."], "caution": "Some of these results are doubtful; see the notes after them.", "values": {"host_band_gap_eV": 2.34, "stable_charges": [1, -1], "further_charges_may_be_stable": true, "transition_levels": [{"charges": "+1/-1", "above_valence_band_eV": 2.08, "below_conduction_band_eV": 0.26}], "formation_energy_with_fermi_level_at_valence_band_top_eV": {"+3": 0.38, "+1": -0.28, "0": 1.88, "-1": 3.89}, "formation_energy_with_fermi_level_in_mid_gap_eV": 0.89, "growth_for_these_energies": {"favours_the_defect": "most", "chemical_potentials_from_elements_at_0_K_eV": {"Cu": -0.76}, "in_equilibrium_with": ["solid CuP₁₀ from the Materials Project"]}, "capture_of_a_carrier": {"charge_before": -1, "captures": "hole", "zero_phonon_line_eV": 2.01, "relaxation_energy_eV": 0.82, "mean_phonon_energy_meV": null, "huang_rhys_factor": null, "classical_barrier_to_nonradiative_capture_eV": null, "emission_peak_if_radiative_eV": 1.19, "emission_width_at_300_K_eV": 0.49}}, "structure": {"cell": {"a": 7.134, "b": 11.684, "c": 12.376, "alpha": 105.01, "beta": 107.13, "gamma": 96.34}, "sites": [["P", "2i", 0.0042, 0.4296, 0.3366], ["P", "2i", 0.0362, 0.9495, 0.4209], ["P", "2i", 0.0379, 0.1029, 0.3457], ["P", "2i", 0.0369, 0.4732, 0.7955], ["P", "2i", 0.0467, 0.9887, 0.8463], ["P", "2i", 0.0822, 0.4172, 0.0656], ["P", "2i", 0.1193, 0.8342, 0.9082], ["P", "2i", 0.181, 0.2699, 0.1344], ["P", "2i", 0.2305, 0.6585, 0.3328], ["P", "2i", 0.2344, 0.8273, 0.6478], ["P", "2i", 0.2422, 0.7243, 0.7733], ["P", "2i", 0.2506, 0.1858, 0.6565], ["P", "2i", 0.2574, 0.7756, 0.2233], ["P", "2i", 0.2898, 0.3689, 0.3291], ["P", "2i", 0.2981, 0.2406, 0.8481], ["P", "2i", 0.3635, 0.0808, 0.9054], ["P", "2i", 0.3842, 0.6705, 0.089], ["P", "2i", 0.4038, 0.499, 0.129], ["P", "2i", 0.4627, 0.5449, 0.3249], ["P", "2i", 0.4889, 0.9737, 0.7723], ["P", "2i", 0.489, 0.0825, 0.65]], "relaxed_in": "r²SCAN+rVV10", "starting_structure": "a calculated one from the Materials Project"}, "ground_state": {"method": "r²SCAN+rVV10", "program": "our DFT code", "energy_above_hull_meV_per_atom": 0, "magnetic_order": "none"}, "notes_on_the_results": {"notes": ["Aligned by the mean electrostatic potential, HSE06's valence-band top lies 0.29 eV below r²SCAN+rVV10's, and its conduction-band bottom 0.22 eV above r²SCAN+rVV10's, whose gap is 1.84 eV with the supercell's settings. Unless it is said below, a deep level stays put while those edges move, so its depth changes by that edge's shift.", "The level (+1/−1) takes more than one electron at once, but there the charge 0 lies 0.08 eV higher, so near that a negative U isn't shown.", "At a charge of +1, it has 3 P at 2.21 to 2.24 Å. At a charge of −1, it has 3 P at 2.22 to 2.32 Å, and one P atom has moved 0.7 Å towards it.", "At a charge of +3 it or the atoms near it can rearrange, but the best such structure that was found misses being stable by 0.65 eV where it comes nearest: it has 3 P at 2.21 to 2.26 Å.", "From its element at 0 K, whatever else that would form, it costs 0.76 eV less.", "At a charge of −1 the defect can capture a hole from the valence-band top, which frees 2.01 eV. The atoms then rearrange, by 51.9 amu^½ Å in mass-weighted distance, and give 0.82 eV to phonons, so the emission peaks at 1.19 eV. An atom moves by 1.5 Å or more, so that distance is too long if a like site lies nearer. By the forces that set off that motion, the phonons' mean energy is 12 meV, and so the Huang–Rhys factor is 66. That makes the band 0.24 eV wide at half its height in the cold, and 0.49 eV at 300 K. The two states' parabolas cross 0.43 eV up, which is the classical barrier to capture without light. Any error in HSE06's gap passes into these energies. This capture is at the level (0/−1), 2.01 eV above the valence-band top and 0.34 eV below the conduction-band bottom. That isn't among the levels above, since the state at a charge of 0 misses being stable by 0.08 eV where it comes nearest. In that state, with one unpaired electron, it has 3 P at 2.19 to 2.23 Å. One pair of parabolas doesn't describe so long a move, so the phonons' energy, the Huang–Rhys factor and the barrier can't be trusted. This isn't the light of a transition within Cu's own d or f shells, which wasn't calculated. In our tests in GaN, this method's emission peaks were 0.15 to 0.9 eV too low.", "At a charge of +3 at least one starting structure didn't settle, or rearranged the whole cell, and is left out. Where Cu has a partly filled d or f shell, its levels are less sure, since r²SCAN misplaces such a shell.", "With the Fermi level less than 0.28 eV above the valence-band top its energy is below zero, so it would form until it had pushed the Fermi level back."]}, "run_times": {"this_property": ["Our DFT code, r²SCAN single point, 2 runs (42 atoms): 10 s (12 k-points) and 19 s (48 k-points) on 16 vCPUs (AMD EPYC).", "Our DFT code, r²SCAN single point with band energies, 4 runs (42 atoms, 12 k-points): from 16 s (bands at 15 k-points) to 51 s (bands at 74 k-points) on 16 vCPUs (AMD EPYC), summing to 2.4 min.", "Our DFT code, HSE06 single point with band energies (42 atoms, 6 k-points, bands at 8 k-points): 7.3 min on 32 vCPUs (AMD EPYC).", "Our DFT code, r²SCAN single point with band energies (42 atoms, 24 k-points, bands at 4 k-points): 14 s on 16 vCPUs (AMD EPYC).", "Our DFT code, r²SCAN DFPT Γ-point phonons, permittivity and Born charges with their ground state (42 atoms, 24 k-points, further k-points of its own for the field's response): 6.0 min on 16 vCPUs (AMD EPYC).", "pydefect, finite-size charge corrections, 15 runs: 2 to 4 s each on 4 vCPUs, summing to 48 s.", "Its runs, timed or not, include those on the perfect crystal, and any on an element, but not those behind its hull of competing phases."]}}